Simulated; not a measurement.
{"formula": "InWO4", "space_group": "Cmmm", "property": "relaxed structure and formation energy", "method": {"name": "r²SCAN+U (U = 3 eV on W)", "program": "dft", "known_error": "On oxides and halides with a U in our tests, it missed measured formation enthalpies by 0.03 eV per atom and volumes by 1% on average."}, "notes": ["The values with spin–orbit coupling rest on a further run, with no atom moved and the spins started along c. All the others leave it out.", "The hull is built from a list of measured and predicted phases of these elements, in the same method. Most of those were relaxed by a learned potential and then loosely by DFT, which in a few left the potential's cell as it was.", "The energies of the metals with a U, and of O₂, F₂ and Cl₂, each have a shift that is fitted to measured formation enthalpies.", "A label such as O1 counts that element's sites, in the structure's order.", "The formation energy is relative to tetragonal In, W's fitted energy and O₂'s fitted energy.", "Our list of phases has no other structure of this formula, so none was compared.", "The formation energy isn't corrected for spin–orbit coupling.", "The gap in r²SCAN+U may be too narrow, but a U on Mo or W can also open a gap in a crystal that is really a metal.", "The magnetic orders were compared without spin–orbit coupling, which is strong on W, and can change which is lowest.", "r²SCAN+U can choose the wrong magnetic order, or give one to a crystal that really has none.", "A U can give moments to a compound with one d electron that really has none, as it does the metal SrVO₃, and VO₂, whose ions really pair."], "caution": "Some of these results are doubtful; see the notes after them.", "values": {"formation_energy_eV_per_atom": -2.081, "energy_above_hull_meV_per_atom": 0, "band_gap_eV": 2.06, "gap_is_direct": false, "least_direct_gap_eV": 2.2, "density_g_per_cm3": 8.29, "volume_Å3_per_atom": 12.11, "magnetic_order": "ferromagnetic", "kind_of_order_is_decided_in_this_method": false, "net_moment_μB_per_formula_unit": 1.0, "band_gap_with_spin_orbit_eV": 2.05, "dimensions_of_bonding": 3, "is_polar": false, "nearest_neighbours_Å": {"W–O": 1.9, "In–O": 2.15}, "neighbours": {"In": "6 O at 2.15 Å [InO₆ octahedron, angles 83 to 97°]", "W": "6 O (2 at 1.90 and 4 at 2.03 Å) [WO₆ octahedron, angles 75 to 105°]", "O1": "1 W at 1.90 Å and 2 In at 2.15 Å", "O2": "2 W at 2.03 Å and 1 In at 2.15 Å"}, "shortest_distances_of_other_pairs_Å": {"In–In": 3.23, "W–W": 3.23, "In–W": 3.69}, "lowest_mixture_of_other_formulas": [{"formula": "In2O3", "space_group": "Ia-3", "share_of_atoms": 0.417, "formation_energy_eV_per_atom": -1.94, "structure_is_from": "the Materials Project"}, {"formula": "W17O47", "space_group": "P2/m", "share_of_atoms": 0.41, "formation_energy_eV_per_atom": -2.182, "structure_is_from": "the Materials Project"}, {"formula": "WO2", "space_group": "P4_2/mnm", "share_of_atoms": 0.173, "formation_energy_eV_per_atom": -1.988, "structure_is_from": "the Materials Project"}], "energy_above_that_mixture_meV_per_atom": -34}, "structure": {"cell": {"a": 6.641, "b": 6.765, "c": 3.235}, "sites": [["In", "2a", 0, 0, 0], ["W", "2c", 0.5, 0, 0.5], ["O", "4h", 0.2141, 0, 0.5], ["O", "4i", 0, 0.318, 0]], "relaxed_in": "r²SCAN+U (U = 3 eV on W)", "before_relaxation": {"source": "a calculated one, made by putting other elements into a structure from the Materials Project or the Crystallography Open Database and relaxing it with the learned potential PET-OMat", "space_group": "Cmmm", "cell": {"a": 6.766, "b": 6.892, "c": 3.262}, "sites": [["In", "2a", 0, 0, 0], ["W", "2c", 0.5, 0, 0.5], ["O", "4h", 0.2127, 0, 0.5], ["O", "4i", 0, 0.3168, 0]]}}, "notes_on_the_results": {"notes": ["Two compounds that might be among its lowest competing phases, W₈O₂₁ (from the Materials Project, space group Pbam, with 116 atoms in its primitive cell) and W₂₅O₇₃ (from the Materials Project, space group P2/c, with 196 atoms in its primitive cell), went uncalculated, so the energy above the hull may be too low.", "DFT reaches this structure both by itself and after a learned potential has taken the relaxation's first steps. No distortion of lower symmetry was looked for, except any that an order of spins or orbitals brings, so the crystal may be unstable against one.", "Another state ties with parallel spins, which are shown by convention.", "The magnetic order is undecided, since the lowest states are too close to rank with confidence.", "The gap depends on the order: in r²SCAN+U and on the same k-points, another state, with opposed spins and no net moment, has a gap that is 0.12 eV wider.", "Occupations of the d shells' natural orbitals, out of 1 for each spin, with U = 3 eV on W: W, majority 0.97, 0.40, 0.34, 0.30, 0.29 and minority 0.36, 0.34, 0.26 × 2, 0.13.", "The electrons with a U may settle in several states, and this is the lowest that a search found in this cell.", "The band gap is indirect, from a point near k = (0.01, 0.99, 0.23) to a point near k = (0.57, 0, 0.18). Both edges of the gap belong to the majority spin. The least direct gap within one spin lies at a point near k = (0.66, 0.01, 0.22). Here k is in the reciprocal axes of the conventional cell.", "A U works against bonds between atoms of Mo or W, and favours moments in their place: in our tests with r²SCAN, it removed the pairs of MoO₂'s measured structure, and took the real La₂Mo₂O₇ from 9 to 67 meV per atom above the hull. Here such atoms have moments and lie near enough to bond, so those moments, the structure and any gap may be false, and the crystal may seem more stable than it is."]}, "run_times": {"relaxation_and_ground_state": ["The learned potential PET-MAD, first guess at the structure, which DFT may not use (6 atoms): 12 s on 4 vCPUs (Intel Xeon).", "r²SCAN+U single point, 22 runs: from 2 s (6 atoms, 128 k-points, light settings) to 27 s (24 atoms, 32 k-points, spin-polarised, light settings) on 4 vCPUs, summing to 4.5 min.", "r²SCAN+U search for the lowest filling of the orbitals, 3 runs (6 atoms, 45 k-points, spin-polarised, light settings): 4 to 29 s each on 4 vCPUs, summing to 37 s.", "r²SCAN+U relaxation, 3 runs (6 atoms, spin-polarised): from 8 s (128 k-points, 2 steps) to 60 s (128 k-points, 10 steps) on 4 vCPUs, summing to 78 s.", "r²SCAN+U single point with band energies, 3 runs (6 atoms, 512 k-points, spin-polarised): from 10 s (bands at 34 k-points) to 29 s (bands at 73 k-points) on 4 vCPUs, summing to 52 s.", "r²SCAN+U+SOC single point with band energies (6 atoms, 72 k-points, bands at 20 k-points): 16 s on 4 vCPUs (AMD EPYC).", "Together these used 31 vCPU-minutes."]}}